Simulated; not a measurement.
{"formula": "TiFe4Ga3", "space_group": "Pmmm", "property": "relaxed structure and formation energy", "method": {"name": "r²SCAN", "program": "dft", "known_error": "On magnetic metals in our tests, it missed measured formation enthalpies by 0.08 eV per atom and volumes by 2% on average. Its competing phases and elements may have used any of our builds. Put on one zero, their energies agreed within 0.13 meV per atom in nine of ten, but about one magnetic run in fifty ended in another state."}, "notes": ["A learned potential took the relaxation's first steps, and DFT finished it. No distortion of lower symmetry was looked for, except any that an order of spins or orbitals brings, so the crystal may be unstable against one.", "The hull is built from a list of measured and predicted phases of these elements, in the same method. Most of those were relaxed by a learned potential and then loosely by DFT, which in a few left the potential's cell as it was.", "In our tests the cohesive energies of 22 transition metals missed by 0.4 eV per atom on average, and a compound carries its elements' errors in proportion.", "The states at the Fermi level are averaged over about 0.1 eV.", "A label such as Fe1 counts that element's sites, in the structure's order.", "The formation energy is relative to ω-Ti (lower in r²SCAN than its usual form), ferromagnetic bcc Fe and α-Ga.", "Our list of phases has no other structure of this formula, so none was compared.", "r²SCAN puts the magnetic metals Cr, Fe and Co too low in energy beside many of their compounds, so one that has been made can seem unstable, most of all where that element is among its competing phases. In our tests, the formation energies of CoSb, Co₂P, Zr₂Co, HfCo₂, FeGe, FeSi and Cr₃Si lay about 0.1 to 0.2 eV per atom above measured ones, but those of Pt's alloys with Cr or Fe (CrPt₃, FePt, FePt₃ and Fe₃Pt) lay about as far below.", "r²SCAN can give a metal moments that are too large, or that the real one lacks, and can choose the wrong order."], "caution": "Some of these results are doubtful; see the notes after them.", "values": {"formation_energy_eV_per_atom": -0.122, "energy_above_hull_meV_per_atom": 128, "cohesive_energy_eV_per_atom": 4.1, "band_gap_eV": 0.0, "states_at_fermi_level_per_eV_per_atom": 0.46, "unenhanced_sommerfeld_coefficient_mJ_per_K2_per_mol_of_atoms": 1.09, "density_g_per_cm3": 7.48, "volume_Å3_per_atom": 13.32, "magnetic_order": "ferrimagnetic", "kind_of_order_is_decided_in_this_method": true, "net_moment_μB_per_formula_unit": 9.04, "dimensions_of_bonding": 3, "is_polar": false, "nearest_neighbours_Å": {"Fe–Fe": 2.61, "Fe–Ga": 2.62, "Ga–Ga": 2.64, "Ti–Ga": 2.66}, "neighbours": {"Ti": "4 Ga at 2.66 Å and 8 Fe (4 at 2.68 and 4 at 2.69 Å) [cuboctahedron]", "Fe1": "4 Ga at 2.66 Å, 4 Ti at 2.68 Å and 4 Fe at 2.69 Å [cuboctahedron]", "Fe2": "4 Fe at 2.61 Å and 8 Ga (4 at 2.64 and 4 at 2.68 Å) [cuboctahedron]", "Fe3": "4 Fe (2 at 2.61 and 2 at 2.69 Å), 6 Ga (2 at 2.62 and 4 at 2.68 Å) and 2 Ti at 2.69 Å [cuboctahedron]", "Ga1": "8 Fe (4 at 2.62 and 4 at 2.68 Å) and 4 Ga at 2.64 Å [cuboctahedron]", "Ga2": "2 Ga at 2.64 Å, 8 Fe (2 at 2.64, 2 at 2.66 and 4 at 2.68 Å) and 2 Ti at 2.66 Å [cuboctahedron]"}, "shortest_distances_of_other_pairs_Å": {"Ti–Ti": 3.79}, "lowest_mixture_of_other_formulas": [{"formula": "Fe3Ga", "space_group": "Pm-3m", "share_of_atoms": 0.667, "formation_energy_eV_per_atom": -0.126, "structure_is_from": "the Materials Project"}, {"formula": "Ti2Ga3", "space_group": "P4/m", "share_of_atoms": 0.208, "formation_energy_eV_per_atom": -0.507, "structure_is_from": "the Materials Project"}, {"formula": "TiGa2", "space_group": "I4_1/amd", "share_of_atoms": 0.125, "formation_energy_eV_per_atom": -0.483, "structure_is_from": "the Materials Project"}], "energy_above_that_mixture_meV_per_atom": 128}, "structure": {"cell": {"a": 3.797, "b": 3.79, "c": 7.407}, "sites": [["Ti", "1a", 0, 0, 0], ["Fe", "1f", 0.5, 0.5, 0], ["Fe", "1h", 0.5, 0.5, 0.5], ["Fe", "2s", 0.5, 0, 0.2571], ["Ga", "1c", 0, 0, 0.5], ["Ga", "2r", 0, 0.5, 0.2518]], "relaxed_in": "r²SCAN", "before_relaxation": {"source": "a calculated one from the Alexandria database", "space_group": "Pmmm", "cell": {"a": 2.987, "b": 4.059, "c": 8.155}, "sites": [["Ti", "1a", 0, 0, 0], ["Fe", "1f", 0.5, 0.5, 0], ["Fe", "1h", 0.5, 0.5, 0.5], ["Fe", "2s", 0.5, 0, 0.2567], ["Ga", "1c", 0, 0, 0.5], ["Ga", "2r", 0, 0.5, 0.2415]]}}, "notes_on_the_results": {"notes": ["The crystal's relaxation moved far from the starting structure."]}, "run_times": {"relaxation_and_ground_state": ["The learned potential PET-OMat, first guess at the structure, which DFT may not use (8 atoms): 8 s on 4 vCPUs (AMD EPYC).", "r²SCAN single point, 4 runs (8 atoms, spin-polarised): from 24 s (100 k-points) to 63 s (448 k-points, light settings) on 4 vCPUs (Intel Xeon), summing to 3.2 min.", "r²SCAN relaxation, 9 runs (spin-polarised): from 19 s (8 atoms, 392 k-points, 5 steps) to 3.8 min (32 atoms, 96 k-points, 8 steps) on 16 vCPUs (Intel Xeon), summing to 10 min.", "r²SCAN single point, 12 runs: from 10 s (8 atoms, 448 k-points, light settings) to 39 s (8 atoms, 440 k-points, spin-polarised, light settings) on 4 vCPUs, summing to 3.9 min.", "r²SCAN single point, 25 runs (spin-polarised): from 9 s (16 atoms, 240 k-points, light settings) to 72 s (32 atoms, 224 k-points) on 16 vCPUs, summing to 12 min.", "r²SCAN single point with band energies (8 atoms, 896 k-points, bands at 352 k-points, spin-polarised): 19 s on 16 vCPUs (AMD EPYC).", "Together these used 6.7 vCPU-hours."]}}